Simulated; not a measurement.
{"formula": "ScHf3C4", "space_group": "P2/c", "property": "Bader charges", "method": {"name": "r²SCAN, with Bader's analysis of the density", "program": "our DFT code", "known_error": "In our tests on over 100 crystals, our DFT code's and VASP's mean charges of an element differed by 0.01 e in the median, and by about 0.3 e at most, in perchlorates, where our DFT code's match a calculation with all the electrons."}, "notes": ["A Bader charge is not an oxidation state: in a salt it's usually smaller, and in an alloy it also counts how the atoms share the space.", "Our own script averages the atoms' charges, and gives any maximum of the density on a bond between two like atoms of a non-metal or metalloid to those atoms.", "Electrons between the atoms, as in an electride, count as an atom's unless the density has a maximum there.", "The values leave out spin–orbit coupling."], "structure": {"cell": {"a": 5.69, "b": 6.569, "c": 5.69, "beta": 109.51}, "sites": [["Sc", "2e", 0, 0.1241, 0.25], ["Hf", "2e", 0, 0.6261, 0.25], ["Hf", "2f", 0.5, 0.3738, 0.25], ["Hf", "2f", 0.5, 0.8762, 0.25], ["C", "4g", 0.2511, 0.3776, 0.5029], ["C", "4g", 0.2558, 0.1282, 0.9989]], "relaxed_in": "r²SCAN", "starting_structure": "a calculated one from the Alexandria database"}, "values": {"mean_charges_e": {"Sc": 1.74, "Hf": 2.05, "C": -1.97}, "mean_basin_volumes_Å3": {"Sc": 9.1, "Hf": 11.2, "C": 14.4}}, "ground_state": {"method": "r²SCAN", "program": "our DFT code", "energy_above_hull_meV_per_atom": 43, "magnetic_order": "none"}, "run_times": {"this_property": ["Our DFT code, r²SCAN single point with Bader charges (16 atoms, 432 k-points): 19 s on 16 vCPUs (AMD EPYC)."]}}